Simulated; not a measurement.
{"formula": "Sc4RuGa", "space_group": "P4/mmm", "property": "relaxed structure and formation energy", "method": {"name": "r²SCAN", "program": "dft", "known_error": "On alloys and other crystals with few anions or none in our tests, it missed measured formation enthalpies by 0.05 eV per atom and volumes by 1.5% on average. Its competing phases and elements may have used any of our builds. Put on one zero, their energies agreed within 0.13 meV per atom in nine of ten, but about one magnetic run in fifty ended in another state."}, "notes": ["A learned potential took the relaxation's first steps, and DFT finished it. No distortion of lower symmetry was looked for, except any that an order of spins or orbitals brings, so the crystal may be unstable against one.", "The hull is built from a list of measured and predicted phases of these elements, in the same method. Most of those were relaxed by a learned potential and then loosely by DFT, which in a few left the potential's cell as it was.", "In our tests the cohesive energies of 22 transition metals missed by 0.4 eV per atom on average, and a compound carries its elements' errors in proportion.", "The states at the Fermi level are averaged over about 0.1 eV.", "A label such as Sc1 counts that element's sites, in the structure's order.", "The formation energy is relative to hcp Sc (ferromagnetic in r²SCAN, unlike the real metal; the moments lower that metal by about 40 meV per Sc atom), hcp Ru and α-Ga.", "Our list of phases has no other structure of this formula, so none was compared.", "r²SCAN can give a metal moments that are too large, or that the real one lacks, and can choose the wrong order."], "values": {"formation_energy_eV_per_atom": -0.451, "energy_above_hull_meV_per_atom": 74, "cohesive_energy_eV_per_atom": 4.66, "band_gap_eV": 0.0, "states_at_fermi_level_per_eV_per_atom": 0.79, "unenhanced_sommerfeld_coefficient_mJ_per_K2_per_mol_of_atoms": 1.86, "density_g_per_cm3": 4.83, "volume_Å3_per_atom": 20.09, "magnetic_order": "antiferromagnetic", "kind_of_order_is_decided_in_this_method": true, "net_moment_μB_per_formula_unit": 0.0, "dimensions_of_bonding": 3, "is_polar": false, "nearest_neighbours_Å": {"Sc–Ru": 2.76, "Sc–Ga": 2.91}, "neighbours": {"Sc1": "4 Ga at 2.91 Å and 9 Sc (4 at 3.28, 4 at 3.30 and 1 at 3.53 Å)", "Sc2": "4 Ru at 2.76 Å and 9 Sc (1 at 3.01, 4 at 3.28 and 4 at 3.30 Å)", "Ru": "8 Sc at 2.76 Å [cube]", "Ga": "8 Sc at 2.91 Å and 4 Ga at 3.28 Å"}, "shortest_distances_of_other_pairs_Å": {"Ru–Ru": 3.28}, "lowest_mixture_of_other_formulas": [{"formula": "Sc2Ga", "space_group": "P6_3/mmc", "share_of_atoms": 0.5, "formation_energy_eV_per_atom": -0.543, "structure_is_by_analogy": true}, {"formula": "Sc2Ru", "space_group": "I4/mmm", "share_of_atoms": 0.5, "formation_energy_eV_per_atom": -0.506, "structure_is_from": "OQMD"}], "energy_above_that_mixture_meV_per_atom": 74}, "structure": {"cell": {"a": 3.275, "c": 11.238}, "sites": [["Sc", "2g", 0, 0, 0.3431], ["Sc", "2h", 0.5, 0.5, 0.1339], ["Ru", "1a", 0, 0, 0], ["Ga", "1d", 0.5, 0.5, 0.5]], "relaxed_in": "r²SCAN", "before_relaxation": {"source": "a calculated one from the Alexandria database", "space_group": "P4/mmm", "cell": {"a": 3.231, "c": 11.75}, "sites": [["Sc", "2g", 0, 0, 0.3478], ["Sc", "2h", 0.5, 0.5, 0.1311], ["Ru", "1a", 0, 0, 0], ["Ga", "1d", 0.5, 0.5, 0.5]]}}, "run_times": {"relaxation_and_ground_state": ["The learned potential PET-MAD, first guess at the structure, which DFT may not use (6 atoms): 14 s on 4 vCPUs (AMD EPYC).", "r²SCAN single point, 11 runs: from 8 s (6 atoms, 392 k-points, light settings) to 47 s (6 atoms, 1,024 k-points, spin-polarised) on 4 vCPUs (AMD EPYC), summing to 3.7 min.", "r²SCAN single point, 8 runs (spin-polarised): from 10 s (12 atoms, 512 k-points) to 93 s (24 atoms, 256 k-points) on 16 vCPUs (AMD EPYC), summing to 4.3 min.", "r²SCAN relaxation, 5 runs (spin-polarised): from 15 s (6 atoms, 324 k-points, 6 steps) to 86 s (12 atoms, 512 k-points, 7 steps) on 16 vCPUs (AMD EPYC), summing to 3.5 min.", "r²SCAN single point, 4 runs (12 atoms, spin-polarised, light settings): from 33 s (196 k-points) to 39 s (200 k-points) on 4 vCPUs (AMD EPYC), summing to 2.4 min.", "r²SCAN single point with band energies (12 atoms, 512 k-points, bands at 100 k-points, spin-polarised): 23 s on 16 vCPUs (AMD EPYC).", "Together these used 2.6 vCPU-hours."]}}